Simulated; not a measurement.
{"film": "amorphous In–Zn oxide (In:Zn = 2:1)", "defect": "two added H, from a split H₂", "method": "Plane-wave PAW DFT in VASP 6.6.1, with the potentials In_d, Ga_d_GW, Zn, O and H, at 450 eV, in a periodic amorphous cell of about 72 metal atoms, made self-consistent at the one k-point (¼, ¼, ¼). Each run begins with a rough one in PBEsol, which in a charged cell gives a BRMIX warning, as it starts from neutral atoms. Every run is a single point at a structure that r²SCAN relaxed in our DFT code, in a cell that a learned potential had quenched. A defect's structure is a minimum from a search about one site. It needn't be the lowest there, nor its charge the stable one. The cell has one defect for about 100 O, and a uniform background cancels any charge. Its O are matched to the perfect film's by the least movement, which also names any vacant site, and a distance from the defect is from the nearest of that site and its H. r²SCAN and LAK are meta-GGAs, and HSE06 is a screened hybrid. A shift is a core electron's binding energy, as XPS sees it, less its element's mean in the perfect cell. An initial-state shift has no hole, and is that of the depth of r²SCAN's 1s level, for the metals too. A shift with the hole comes from the cost in total energy of taking an electron from one atom's O 1s, In 3d, Ga 2p or Zn 2p shell and out of the cell, while the valence electrons relax, without spin, and the atoms and the other core electrons are held. That cost less the 1s level's depth is set against its mean over eight O, or two atoms of that metal, drawn at random from the perfect cell, and the difference is added to the initial-state shift. A defect's cell is aligned with the perfect one on the levels of the half of the atoms that lie furthest from the defect. The atoms described are any hydroxyl's O, the nearest metal to any H on metal and, where electrons are trapped, the nearby metal or pair of metals whose spheres gain most s electrons in r²SCAN. Beside an H, those must also match the metals that hold the electrons in our DFT code. If that leaves no O or no metal, the most changed one is added, which is that within 4 Å whose 1s level the defect moves most, up or down. In, Ga and Zn count as bonded to O within 2.65, 2.35 and 2.5 Å, and to H within 2.45, 2.2 and 2.25, and H to O within 1.3.", "film's_making": "The film is modelled by 8 cubic, periodic and stoichiometric cells of 168 atoms, with no surface and no hydrogen of their own. A learned potential cooled each from a melt, at 30 K/ps from 1,900 to 700 K, at no pressure. Most compositions were cooled more slowly, but those like this one then tend to crystallise. r²SCAN relaxed the cells to zero pressure, though a cube keeps a shear stress of about 1 GPa, and aged them: it put a vacancy (neutral, and +2) or a proton at each O, or a hydride beside each metal atom, relaxed, undid that and relaxed again, and kept any form that was over 0.04 eV lower with no O–O or metal–metal bond. A wider search can still find lower ones. A sputtered or ALD film isn't made so, and its structure may differ.", "known_errors": "An initial-state shift can have the wrong sign beside a defect: in our first 450 or so defects, r²SCAN's hole added 0.4 to 1.0 eV at a hydroxyl, and took 0.3 to 1.0 eV from a metal with trapped electrons, 0.2 ± 0.1 from a hydride's metal and 0.1 ± 0.2 from an O beside a vacancy. Beside a charged defect that was alone, with no free carriers, the shifts would be roughly 0.2 eV higher for each positive charge and lower for each negative one, which can be 100% of them, and that isn't added. The few drawn atoms leave the zero of the shifts with a hole unsure by about 0.04 eV, or 8% of a shift of 0.5 eV. In five defects' cells, a cutoff of 600 eV or four k-points moved r²SCAN's shifts by at most 0.01 eV, or 2% of their mean size. Between gases, such shifts were within about 5% of those of PySCF with all electrons, though each metal had only two or three gases. No larger cell was tried, and no second code has repeated a film.", "lab_check": "Against hydroxyls' measured O 1s shifts in eight crystalline hydroxides and oxyhydroxides, r²SCAN's were 14% (0.16 eV) off on average, mostly too small, which passes our bar of 25%. LAK's and HSE06's were 12% off. In amorphous InGaZnO₄, ZnGa₂O₄ and ZnAl₂O₄, seven separations of O 1s from a metal's line, less the same in that metal's own oxide, were 92% (0.23 eV) off in r²SCAN, which misses that bar, though the sources themselves scatter by 0.1 to 0.3 eV. The shifts of metal–metal bonds in GaSe and InSe had the right sign and were 33% too small, but are too few for a test. No shift at a vacancy or a hydride was checked.", "series": "XPS shifts: split H₂ molecules in amorphous In–Zn oxide (In:Zn = 2:1)", "cell": {"name": "cell 1, site 114", "atoms_with_no_defect": "In48 Zn24 O96", "side_Å": 13.05, "film's_density_g/cm³": 6.48}, "charge": "0", "hydrogen_is": "one H on metal and a hydroxyl", "atoms_within_4_Å_of_the_defect_or_described_below,_by_their_numbers_in_this_cell,_xyz_in_Å": "H 168: 0.00 0.00 0.00; H 169: -1.47 0.86 0.09; O 167: 0.97 0.01 0.07; Zn 67: -1.74 1.68 -1.37; In 42: -2.72 -0.88 -0.04; O 106: -0.15 0.92 -2.43; In 4: 1.30 2.27 0.32; O 90: -2.84 0.12 -2.04; In 5: 1.86 -0.54 2.03; O 129: -1.39 -2.09 -1.26; O 135: -4.25 0.55 0.45; In 34: 2.01 0.14 -2.14; O 94: -1.90 -1.40 1.96; Zn 64: -1.13 -0.72 -2.75; Zn 50: 0.45 -2.82 -1.20; O 114: -0.11 3.39 1.31; O 118: -2.09 3.54 -1.54; O 76: 1.65 1.50 2.31; O 121: 1.57 -1.83 -2.46; O 103: 2.48 2.03 -1.35; O 97: 3.48 -1.02 0.86; Zn 53: -0.60 -2.80 2.41; In 12: -0.11 2.59 3.32; In 22: -2.93 4.56 0.05; O 140: 1.27 -2.34 2.98", "atoms": [{"line": "O 1s of atom 167", "is": "a hydroxyl's O", "neighbours_(and_how_many_O_each_metal_has)": "In at 2.22 Å (5 O), In at 2.30 Å (5 O), In at 2.44 Å (6 O); H at 0.975 Å", "from_the_defect_Å": 0.98, "in_the_perfect_film": "In at 2.12 Å (5 O), In at 2.13 Å (5 O), In at 2.23 Å (6 O)", "moved_from_there_Å": 0.11, "initial-state_shift_in_r²SCAN_eV": 1.04, "of_which_the_change_from_the_perfect_film_eV": 1.53, "shift_with_the_hole_eV": {"r²SCAN": 1.61, "LAK": 1.77, "HSE06": 1.64}}, {"line": "Zn 2p of atom 67", "is": "the nearest metal to an H on metal", "neighbours": "O at 1.90, 2.03 and 2.06 Å; H at 1.70 Å; nearest metal Zn at 2.83 Å", "from_the_defect_Å": 1.7, "in_the_perfect_film": "O at 1.87, 1.91, 2.00 and 2.33 Å; nearest metal Zn at 2.92 Å", "moved_from_there_Å": 0.76, "initial-state_shift_in_r²SCAN_eV": 0.5, "of_which_the_change_from_the_perfect_film_eV": 0.09, "shift_with_the_hole_eV": {"r²SCAN": 0.12, "LAK": 0.09, "HSE06": 0.12}}], "other_atoms_within_4_Å": {"columns": "the atom (and its neighbours), its distance from the defect in Å, its initial-state shift in r²SCAN, and the change in that from the perfect film, in eV", "rows": ["In 42 (5 O and 1 H, was 5 O) 2.15 0.13 -0.14", "O 106 (In2Zn2) 2.60 0.08 0.23", "In 4 (5 O) 2.63 0.41 0.46", "O 90 (InZn3) 2.64 -0.28 -0.31", "In 5 (5 O) 2.80 0.24 0.25", "O 129 (In2Zn2) 2.81 -0.04 -0.08", "O 135 (In3) 2.82 -0.33 -0.14", "In 34 (6 O) 2.94 -0.12 0.28", "O 94 (In3Zn) 2.97 0.19 -0.04", "Zn 64 (4 O, was 5 O) 3.06 0.04 0.15", "Zn 50 (4 O) 3.10 -0.15 -0.04", "O 114 (In2Zn) 3.12 0.23 0.12", "O 118 (In2Zn) 3.20 -0.03 0.07", "O 76 (In4) 3.21 0.25 0.27", "O 121 (In2Zn, was In2Zn2) 3.45 -0.34 0.03", "O 103 (In2Zn2) 3.48 0.07 0.29", "O 97 (InZn3) 3.73 -0.16 0.08", "Zn 53 (4 O) 3.75 0.23 -0.05", "In 12 (5 O) 3.91 0.43 0.12", "In 22 (5 O) 3.99 -0.08 0.05", "O 140 (In3Zn) 4.00 0.81 0.02"]}, "initial-state_shifts_in_r²SCAN_of_the_cell's_95_O_other_than_a_hydroxyl's": {"mean_change_from_the_perfect_film_of_the_12_within_4_Å_eV": 0.05, "greatest_eV": {"here": 0.81, "at_the_same_sites_in_the_perfect_film": 0.78}, "number_over_+0.8_eV": {"here": 1, "at_the_same_sites_in_the_perfect_film": 0}}, "mean_seconds_for_one_hole_on_16_vCPUs,_with_the_last_two_starting_from_r²SCAN's_orbitals": {"the start in PBEsol": 227, "r²SCAN": 440, "LAK": 490, "HSE06": 2093}, "run_times": ["r²SCAN ground state, with core levels and field gradients, in VASP, 2 runs (168 to 170 atoms): 677 to 711 s each on 16 vCPUs (AMD EPYC).", "single points with a core hole in r²SCAN, then LAK, then HSE06, in VASP, 2 runs (170 atoms): 2,280 to 4,222 s each on 16 vCPUs (AMD EPYC).", "LAK ground state, with core levels and field gradients, in VASP (170 atoms): 910 s on 16 vCPUs (AMD EPYC).", "HSE06 ground state, with core levels and field gradients, in VASP (170 atoms): 3,212 s on 16 vCPUs (Intel Xeon)."]}